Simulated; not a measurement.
{"formula": "PbHg2O4", "space_group": "C2/m", "property": "orbital make-up of the electronic states", "method": {"name": "r²SCAN, with Löwdin's projections of the states", "program": "our DFT code", "known_error": "In our tests on 61 crystals, our DFT code and VASP agreed within 0.05 eV on a centre and 1 point on a share nine times in ten, but another choice of orbitals often changes a share by 10 to 60% of itself, and typically moves a centre by 0.1 eV, or by 0.3 for an early metal's d and 0.7 for a metal's p."}, "notes": ["Our DFT code projects the states on free atoms' orbitals, made orthogonal by Löwdin's method, and our own script averages over energy, so counts and shares are approximate.", "A shell's centre is the mean energy of the middle 80% of its filled states, over all its element's atoms, and its marks are the means around their 10% and 90% points. Its count includes its share of the bonds, so a formally empty shell has one too.", "What a shell has below the lowest energy that is counted, as in the 2s bands of N, O and F, is left out, so its count can be short.", "Energies are from the valence-band top, and states are counted down to −12 eV, or −17 for Pb 6s and Hg 5d. A shell may have gaps between its marks, so its centre is a mean and needn't be a level. Weight in a distant band can pull a mark far out, and the centre too.", "The shares of the highest filled and the lowest empty state are means over any states that are degenerate with them. Those within 0.3 eV can differ, since a flatter band nearby can outweigh that state.", "The rest of the states lies in shells that aren't named, such as most elements' outer s, or in no orbital, as between the atoms. Most metals' empty p shells aren't projected on, so their neighbours' counts and shares take in part of that weight.", "These states are calculated without spin–orbit coupling, which would split Hg 5d and Pb 6p."], "caution": "The crystal's structure or ground state is in some doubt; see the notes after the results.", "values": {"filled_shells": {"Pb 6s": {"electrons_per_atom": 1.0, "centre_eV": -6.97, "lower_mark_eV": -8.1, "upper_mark_eV": -3.9}, "Pb 6p": {"electrons_per_atom": 0.9, "centre_eV": -3.45, "lower_mark_eV": -6.4, "upper_mark_eV": -1.5}, "Hg 5d": {"electrons_per_atom": 9.7, "centre_eV": -5.45, "lower_mark_eV": -6.4, "upper_mark_eV": -3.3}, "O 2p": {"electrons_per_atom": 5.0, "centre_eV": -2.21, "lower_mark_eV": -6.1, "upper_mark_eV": -0.4}}, "shares_within_0.3_eV_of_the_valence_band_top_percent": {"O 2p": 81, "Hg 5d": 12, "the rest": 6}, "shares_within_0.3_eV_of_the_conduction_band_bottom_percent": {"O 2p": 50, "Pb 6s": 17, "Hg 5d": 12, "Pb 6p": 1, "the rest": 21}, "shares_of_the_highest_filled_state_percent": {"O 2p": 81, "Hg 5d": 14, "the rest": 5}, "shares_of_the_lowest_empty_state_percent": {"O 2p": 54, "Pb 6s": 15, "Hg 5d": 14, "the rest": 18}}, "structure": {"cell": {"a": 12.587, "b": 3.497, "c": 5.396, "beta": 112.52}, "sites": [["Pb", "2a", 0, 0, 0], ["Hg", "4i", 0.3067, 0, 0.2897], ["O", "4i", 0.1546, 0, 0.3459], ["O", "4i", 0.4436, 0, 0.179]], "relaxed_in": "r²SCAN", "starting_structure": "a calculated one from the Alexandria database"}, "ground_state": {"method": "r²SCAN", "program": "our DFT code", "energy_above_hull_meV_per_atom": 27, "magnetic_order": "none"}, "notes_on_the_results": {"notes": ["The remaining notes are on the crystal's structure and ground state.", "Learned potentials relaxed some other structures of this formula and put them higher, and DFT didn't calculate them, so one may still be lower.", "In r²SCAN, a gap as narrow as this crystal's is often half the real one, or less."]}, "run_times": {"this_property": ["Our DFT code, r²SCAN single point with density of states (7 atoms, 486 k-points, 3,179-point k-mesh for the density of states): 18 s on 16 vCPUs (AMD EPYC)."]}}